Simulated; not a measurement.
{"formula": "Ag2AlF5", "space_group": "Cmcm", "property": "refractive index and optical absorption", "method": {"name": "r²SCAN by independent particles, moved to HSE06's gap, without excitons, local fields, phonons or spin–orbit coupling", "program": "dft", "known_error": "In our tests on 54 crystals with direct gaps over 1.2 eV, it missed the refractive index measured below the gap by 3% on average, while Abbe numbers were about a quarter too high, and absorption near the edge was often only half the measured."}, "notes": ["The onsets share the error of HSE06's gap. In our tests on 80 compounds of Cu or Ag, HSE06 missed the measured gap by 0.35 eV on average, and was usually too narrow.", "The remaining notes are on the crystal's structure and ground state.", "r²SCAN puts Cu's and Ag's filled d levels too high, so such a compound's gap is typically 1 to 2 eV too narrow, and can close."], "caution": "The crystal's structure or ground state is in some doubt; see the notes after the results.", "values": {"refractive_index_at_long_wavelengths": 1.56, "electronic_permittivity": 2.43, "refractive_index_at_589_nm": 1.58, "refractive_index_at_589_nm_by_polarisation": {"along a": 1.55, "along b": 1.56, "along c": 1.62}, "birefringence_at_long_wavelengths": 0.06, "birefringence_at_589_nm": 0.071, "abbe_number": 39, "onset_of_direct_absorption_at_1_per_μm_eV": 4.07, "onset_above_band_gap_eV": 0.67, "onset_of_direct_absorption_at_10_per_μm_eV": 6.45, "direct_absorption_at_589_nm_per_μm": 0, "efficiency_of_an_ideal_solar_cell_0.5_μm_thick_by_direct_absorption_percent": 0.1}, "structure": {"cell": {"a": 3.657, "b": 12.526, "c": 9.961}, "sites": [["Ag", "8f", 0, 0.1293, 0.102], ["Al", "4c", 0, 0.85, 0.25], ["F", "4c", 0, 0.344, 0.25], ["F", "8f", 0, 0.0509, 0.6224], ["F", "8f", 0, 0.2523, 0.6213]], "relaxed_in": "r²SCAN", "starting_structure": "a calculated one from the Alexandria database"}, "ground_state": {"method": "r²SCAN", "program": "dft", "energy_above_hull_meV_per_atom": 46, "magnetic_order": "none"}, "notes_on_the_results": {"notes": ["Every transition is moved up by 1.45 eV, which makes the least direct gap 3.48 eV, as in HSE06. The band gap in HSE06 is 3.40 eV, and without phonons nothing is absorbed between the two.", "The transition across r²SCAN's least direct gap, at Γ, is forbidden or nearly so: its Kane energy 2|p|²/m is under 0.01 eV. No transition at that point up to 3.0 eV higher has a mean Kane energy of 1 eV.", "Direct absorption that is under 1 per μm, but can still matter in a thick piece, begins at the least direct gap of 3.48 eV.", "The polarisations' onsets lie close together: their spread, from where one reaches 1 per μm to where all do, is 0.06 eV.", "Up to 10 eV, the mean ε₂, smoothed by 0.1 eV, has peaks of 0.59 at 5.1 eV and 1.5 at 8.7 eV.", "The remaining notes are on the crystal's structure and ground state.", "The crystal lies 46 meV per atom above another structure of this formula, one from Alexandria in space group Immm."]}, "run_times": {"this_property": ["HSE06 single point with band energies (16 atoms, 60 k-points, bands at 4 k-points): 20 s on 16 vCPUs (AMD EPYC).", "r²SCAN single point with independent-particle optics (16 atoms, 80 k-points, 40-point k-mesh for the optics, 125 bands, k·p interpolation between the k-points): 75 s on 4 vCPUs (AMD EPYC).", "r²SCAN single point with independent-particle optics (16 atoms, 80 k-points, 1 k-point for the optics, 24 empty bands): 21 s on 4 vCPUs (AMD EPYC).", "Together these used 12 vCPU-minutes."]}}